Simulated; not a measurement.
{"material": "amorphous Sb₂₉Te₇₁", "family": "selector and phase-change alloys", "design": {"base": "Te", "second": "Sb", "second_percent": 29, "third": null, "third_percent": 0, "fourth": null, "fourth_percent": 0}, "nominal_atomic_percent": {"Sb": 29.0, "Te": 71.0}, "method": "One cell of this glass, which learned potentials quenched from the melt and DFT then relaxed. One cell's values scatter about the glass's. The melts were cooled under a load, which was chosen to bring six trial glasses near their measured densities. So fast a quench leaves more disorder than a real glass has, and the composition may really crystallise or unmix. VASP then calculated the cells in r²SCAN+rVV10 at one k-point, without spin. A cell counts as relaxed if no force is over 0.15 eV/Å. A learned potential proposes how the ions follow a strain or a field, and directions in which it slides are pinned. That can leave one cell's modulus a fifth too high. The moduli are Voigt's averages, an upper bound. Neighbours are counted within 0.4 Å of the sum of their covalent radii but not across four-membered rings, and their means are over the atoms. The mean bond length averages each kind of bond's median. The formation energy is from the elements' crystals and molecules, whose runs had their own cutoff and k-meshes, with no correction. The electrons' responses are plain r²SCAN's. The spectrum is of independent electrons on a finer mesh, with the empty bands raised by HSE06's shift. Tauc's line is fitted where α is 100,000 to 400,000 per cm. The index is at 1550 nm, from that spectrum alone. The index leaves out the defects' absorption, below the Tauc gap or under 0.25 eV in r²SCAN. A nearly gapless cell's index can be a fifth from the others'.", "check_against_measurements": {"summary": "Against measurements on chalcogenide films and glasses, this method's mean error, and its root-mean-square error in a change, were: density 3% low and 4% (32 cases, and 1 with no value); Young's modulus 14% low and 20% (32 cases); index 7% high and 11% (18 cases); dielectric constant κ 4% high and 24% (8 cases, and 2 with no value); Tauc gap 22% low and 29% (27 cases). Over amorphous materials of all sorts, they were 1% high and 2% for 50 bond lengths, and 1% high and 13% for 53 coordination numbers. Between like materials the Tauc gap did no better than predicting no change. There were too few cases to judge dielectric constant κ. No formation energy or thermal conductivity was compared.", "properties": {"density": {"bar": "met", "least_change_taken_as_resolved": "10%"}, "Young's modulus": {"bar": "missed, with an error in a change of 20%, against a bar of 13% and 44% for predicting no change", "least_change_taken_as_resolved": "22%"}, "refractive index": {"bar": "missed, with an error in a change of 11%, against a bar of 3.5% and 22% for predicting no change", "least_change_taken_as_resolved": "13%"}, "mean bond length": {"bar": "missed, with an error in a change of 2.7% among films, against a bar of 2% and 22% for predicting no change", "least_change_taken_as_resolved": "4%"}, "mean coordination number": {"bar": "missed, with an error in a change of 13% (15% among films), against a bar of 10% and 69% for predicting no change", "least_change_taken_as_resolved": "17%"}}, "failed": {"Tauc gap, between like materials": "an error in a change of 29%, against a bar of 9% and 24% for predicting no change"}}, "atoms_in_the_cell": {"Sb": 30, "Te": 73}, "density_g_per_cm3": 5.881, "youngs_modulus_gpa": 21.413, "mean_coordination": 2.602, "mean_bond_length_angstrom": 2.903, "formation_energy_ev_per_atom": 0.024, "bulk_modulus_gpa": 20.572, "shear_modulus_gpa": 8.071, "failures": [], "structure_from_the_learned_potential": {"cubic_cell_side_angstrom": 15.171, "positions_angstrom": {"Sb": [[12.477, 1.415, 8.94], [4.426, 6.148, 11.871], [6.497, 9.041, 8.319], [2.497, 13.896, 0.742], [0.834, 9.772, 1.377], [6.642, 6.627, 2.706], [8.032, 1.925, 9.466], [4.825, 14.273, 9.322], [3.065, 1.906, 13.456], [1.491, 0.613, 8.437], [3.537, 8.398, 0.37], [12.771, 6.953, 0.745], [2.294, 2.198, 2.432], [13.339, 9.336, 7.994], [9.304, 9.569, 5.337], [1.928, 5.993, 2.955], [13.745, 14.965, 5.154], [1.457, 9.197, 5.523], [5.07, 10.384, 11.55], [10.299, 14.586, 12.07], [7.574, 8.674, 14.333], [1.49, 11.895, 8.954], [14.929, 3.586, 5.905], [1.503, 7.867, 9.758], [9.681, 6.175, 9.731], [13.791, 12.848, 14.748], [7.908, 4.228, 13.022], [11.462, 2.499, 2.547], [6.213, 12.799, 6.106], [9.298, 0.28, 2.722]], "Te": [[10.71, 14.101, 15.07], [8.292, 12.666, 2.942], [8.873, 0.548, 5.488], [13.318, 0.376, 2.251], [10.331, 6.668, 14.179], [4.201, 3.712, 4.188], [7.777, 9.102, 2.041], [1.589, 6.291, 14.962], [14.253, 3.995, 14.874], [7.757, 12.905, 12.11], [11.686, 9.552, 1.423], [3.244, 12.6, 11.296], [6.88, 1.554, 1.808], [1.22, 1.248, 5.376], [0.131, 3.077, 8.807], [10.927, 5.853, 2.865], [6.028, 1.171, 7.411], [5.527, 12.896, 2.686], [5.712, 3.301, 11.483], [6.158, 10.039, 5.618], [3.118, 9.73, 8.203], [12.26, 2.105, 5.872], [6.896, 7.407, 11.3], [14.919, 7.746, 3.368], [3.463, 13.347, 6.721], [9.34, 9.201, 8.152], [13.757, 14.202, 8.222], [5.71, 6.542, 14.886], [11.419, 2.837, 14.875], [5.967, 6.484, 7.116], [14.796, 10.284, 10.518], [5.56, 10.808, 14.341], [9.943, 14.988, 9.019], [8.093, 6.582, 5.246], [14.705, 3.879, 12.086], [14.13, 13.512, 11.716], [14.772, 11.188, 6.332], [12.062, 8.495, 5.298], [2.94, 8.723, 12.331], [10.113, 3.786, 11.259], [14.142, 6.461, 11.417], [11.454, 13.205, 4.071], [11.601, 12.123, 11.182], [12.127, 10.695, 13.88], [6.915, 12.41, 8.84], [0.71, 13.354, 3.297], [15.162, 7.224, 7.288], [10.413, 12.04, 6.392], [6.514, 0.31, 11.643], [8.333, 3.315, 5.134], [15.096, 3.808, 2.759], [11.624, 5.86, 6.078], [8.746, 4.973, 1.442], [2.522, 11.202, 3.499], [8.269, 12.693, 14.951], [4.637, 14.883, 14.245], [3.957, 8.266, 3.222], [14.845, 8.367, 14.204], [2.453, 5.194, 5.77], [12.933, 0.848, 12.019], [12.407, 5.999, 8.836], [8.712, 1.752, 14.194], [3.779, 3.712, 0.503], [1.356, 11.792, 14.357], [9.045, 10.115, 11.603], [10.978, 8.029, 11.761], [3.486, 5.871, 9.203], [9.446, 3.771, 7.637], [1.441, 0.323, 11.32], [3.8, 2.454, 8.529], [0.828, 0.864, 15.025], [5.137, 0.324, 3.644], [13.773, 11.399, 2.363]]}}, "structure_relaxed_by_dft": {"cubic_cell_side_angstrom": 15.413, "positions_angstrom": {"Sb": [[12.728, 1.4, 9.021], [4.492, 6.145, 12.089], [6.622, 9.205, 8.43], [2.315, 14.051, 0.689], [0.833, 9.916, 1.33], [7.055, 6.985, 2.774], [8.157, 1.924, 9.594], [4.713, 14.417, 9.758], [2.729, 1.883, 13.283], [1.613, 0.869, 8.37], [3.662, 8.445, 0.359], [13.134, 7.14, 0.624], [2.45, 2.351, 2.363], [13.636, 9.503, 8.069], [9.548, 9.765, 5.518], [2.023, 6.111, 3.131], [13.937, 15.213, 5.162], [1.539, 9.267, 5.567], [5.041, 10.351, 11.56], [10.456, 14.838, 12.126], [7.637, 8.761, 14.366], [1.472, 12.025, 9.094], [15.097, 3.629, 6.0], [1.559, 7.989, 9.941], [9.909, 6.408, 9.975], [13.647, 13.092, 15.016], [8.079, 4.291, 13.279], [11.372, 2.428, 2.579], [6.169, 13.056, 6.439], [9.192, 0.151, 2.952]], "Te": [[10.968, 14.454, 15.331], [8.406, 12.811, 3.033], [8.86, 0.557, 5.689], [13.556, 0.703, 2.308], [10.669, 6.959, 14.369], [4.308, 3.759, 4.205], [8.042, 9.452, 1.904], [1.765, 6.211, 15.259], [14.202, 4.086, 15.161], [8.025, 13.143, 12.404], [11.979, 9.722, 1.503], [3.244, 12.588, 11.541], [6.784, 1.386, 1.916], [1.172, 1.347, 5.337], [0.033, 3.174, 8.883], [11.562, 5.408, 3.037], [6.091, 1.15, 7.687], [5.594, 13.02, 2.979], [5.892, 3.426, 11.675], [6.157, 10.3, 5.851], [3.171, 9.863, 8.448], [12.455, 2.09, 5.923], [6.978, 7.39, 11.565], [15.241, 7.86, 3.518], [3.407, 13.656, 7.085], [9.482, 9.395, 8.317], [14.075, 14.517, 8.246], [5.79, 6.61, 15.163], [11.311, 2.855, 15.126], [6.111, 6.634, 7.208], [14.978, 10.334, 10.558], [5.74, 10.9, 14.3], [10.102, 15.176, 9.158], [8.284, 6.693, 5.365], [14.744, 4.024, 12.456], [14.245, 13.672, 12.055], [15.168, 11.336, 6.407], [12.172, 8.542, 5.267], [2.953, 8.743, 12.551], [10.296, 3.981, 11.454], [14.315, 6.577, 11.656], [11.648, 13.404, 4.152], [11.698, 12.302, 11.453], [12.032, 10.88, 14.224], [6.902, 12.625, 9.163], [0.904, 13.61, 3.14], [0.068, 7.382, 7.384], [10.877, 12.14, 6.51], [6.429, 0.348, 12.142], [8.365, 3.332, 5.367], [0.118, 3.923, 2.738], [11.837, 5.946, 6.179], [9.291, 5.415, 1.467], [2.678, 11.183, 3.388], [8.634, 12.921, 15.205], [4.671, 0.071, 14.306], [4.141, 8.49, 3.231], [15.091, 8.414, 14.414], [2.542, 5.152, 5.851], [13.277, 0.846, 12.047], [12.59, 6.198, 8.928], [8.72, 1.768, 14.397], [3.605, 3.861, 0.214], [1.283, 11.911, 14.61], [9.217, 10.301, 11.772], [11.28, 8.256, 11.854], [3.682, 6.073, 9.34], [9.513, 3.786, 7.857], [1.697, 0.072, 11.184], [3.895, 2.682, 8.623], [0.726, 0.793, 15.102], [5.129, 0.253, 3.84], [14.058, 11.512, 2.447]]}}, "run_times": ["melt and quench on a learned NEP in LAMMPS, and an anneal on PET-MAD-S 1.6, 6 runs (97 to 103 atoms): 599 to 1,339 s each on 4 vCPUs (AMD EPYC, Intel Xeon).", "r²SCAN+rVV10 relaxation in VASP, 6 runs (97 to 103 atoms): 1,219 to 2,333 s each on 16 vCPUs (AMD EPYC, Intel Xeon).", "a step, with no result, 4 runs: 64 to 6,261 s each on 16 vCPUs (AMD EPYC, Intel Xeon).", "r²SCAN+rVV10 elastic constants in VASP, 6 runs (97 to 103 atoms): 1,023 to 2,015 s each on 16 vCPUs (AMD EPYC, Intel Xeon).", "HSE06 levels in VASP, 4 runs (97 to 103 atoms): 208 to 339 s each on 16 vCPUs (AMD EPYC, Intel Xeon).", "r²SCAN optical spectrum in VASP, 4 runs (97 to 103 atoms): 397 to 529 s each on 16 vCPUs (AMD EPYC, Intel Xeon)."]}